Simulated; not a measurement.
{"formula": "ZrPd2Si2", "space_group": "Cmc2_1", "property": "relaxed structure and formation energy", "method": {"name": "r²SCAN", "program": "dft", "known_error": "On alloys and other crystals with few anions or none in our tests, it missed measured formation enthalpies by 0.05 eV per atom and volumes by 1.5% on average. Its competing phases and elements may have used any of our builds. Put on one zero, their energies agreed within 0.13 meV per atom in nine of ten, but about one magnetic run in fifty ended in another state."}, "notes": ["A learned potential took the relaxation's first steps, and DFT finished it. No distortion of lower symmetry was looked for, except any that an order of spins or orbitals brings, so the crystal may be unstable against one.", "The hull is built from a list of measured and predicted phases of these elements, in the same method. Most of those were relaxed by a learned potential and then loosely by DFT, which in a few left the potential's cell as it was.", "In our tests the cohesive energies of 22 transition metals missed by 0.4 eV per atom on average, and a compound carries its elements' errors in proportion.", "The states at the Fermi level are averaged over about 0.1 eV.", "A label such as Pd1 counts that element's sites, in the structure's order.", "The formation energy is relative to ω-Zr (lower in r²SCAN than its usual form), fcc Pd (ferromagnetic in r²SCAN, unlike the real metal; the moments lower that metal by about 10 meV per Pd atom) and diamond Si."], "values": {"formation_energy_eV_per_atom": -0.807, "energy_above_hull_meV_per_atom": 23, "cohesive_energy_eV_per_atom": 5.45, "band_gap_eV": 0.0, "states_at_fermi_level_per_eV_per_atom": 0.36, "unenhanced_sommerfeld_coefficient_mJ_per_K2_per_mol_of_atoms": 0.85, "density_g_per_cm3": 7.56, "volume_Å3_per_atom": 15.83, "magnetic_order": "none", "dimensions_of_bonding": 3, "is_polar": true, "nearest_neighbours_Å": {"Pd–Si": 2.31, "Zr–Si": 2.83}, "neighbours": {"Zr": "7 Si at 2.83 to 3.07 Å and 8 Pd at 3.02 to 3.29 Å", "Pd1": "5 Si (1 at 2.38, 2 at 2.46 and 2 at 2.49 Å), 3 Pd (2 at 2.82 and 1 at 2.83 Å) and 4 Zr (1 at 3.02, 1 at 3.20 and 2 at 3.29 Å) [distorted cuboctahedron]", "Pd2": "4 Si (1 at 2.31, 2 at 2.45 and 1 at 2.49 Å), 3 Pd (2 at 2.82 and 1 at 2.83 Å) and 4 Zr (2 at 3.21 and 2 at 3.24 Å)", "Si1": "5 Pd (1 at 2.38, 2 at 2.45 and 2 at 2.49 Å), 1 Si at 2.41 Å and 3 Zr (1 at 2.87 and 2 at 3.00 Å)", "Si2": "4 Pd (1 at 2.31, 2 at 2.46 and 1 at 2.49 Å), 1 Si at 2.41 Å and 4 Zr (2 at 2.83 and 2 at 3.07 Å)"}, "shortest_distances_of_other_pairs_Å": {"Zr–Zr": 3.84}, "lowest_mixture_of_other_formulas": [{"formula": "ZrPdSi", "space_group": "Pnma", "share_of_atoms": 0.6, "formation_energy_eV_per_atom": -1.042, "structure_is_from": "the Materials Project"}, {"formula": "Pd2Si", "space_group": "P-62m", "share_of_atoms": 0.3, "formation_energy_eV_per_atom": -0.683, "structure_is_from": "the Materials Project"}, {"formula": "Si", "share_of_atoms": 0.1}], "energy_above_that_mixture_meV_per_atom": 23}, "structure": {"cell": {"a": 3.839, "b": 11.235, "c": 7.341}, "sites": [["Zr", "4a", 0, 0.0901, 0], ["Pd", "4a", 0, 0.1843, 0.3849], ["Pd", "4a", 0, 0.3824, 0.1467], ["Si", "4a", 0, 0.2492, 0.6939], ["Si", "4a", 0, 0.4466, 0.8219]], "relaxed_in": "r²SCAN", "before_relaxation": {"source": "a calculated one from the Alexandria database", "space_group": "Cmc2_1", "cell": {"a": 3.862, "b": 11.304, "c": 7.384}, "sites": [["Zr", "4a", 0, 0.0898, 0], ["Pd", "4a", 0, 0.1838, 0.3848], ["Pd", "4a", 0, 0.3822, 0.147], ["Si", "4a", 0, 0.2494, 0.694], ["Si", "4a", 0, 0.4468, 0.822]]}}, "notes_on_the_results": {"notes": ["Another structure of this formula, one built by analogy with a form of ZrNi₂Si₂, in space group I4/mmm, lies 8 meV per atom below the crystal. That structure has a formation energy of −0.815 eV per atom and 15.8 Å³ per atom, and is listed with 5 atoms in its primitive cell. On its own mesh of k-points, that structure's gap is zero in r²SCAN.", "No lower state came from starting with parallel or opposed spins."]}, "run_times": {"relaxation_and_ground_state": ["The learned potential PET-MAD, first guess at the structure, which DFT may not use (10 atoms): 12 s on 4 vCPUs (AMD EPYC).", "r²SCAN single point, 7 runs (10 atoms): from 16 s (60 k-points, spin-polarised) to 36 s (540 k-points) on 4 vCPUs (AMD EPYC), summing to 3.0 min.", "r²SCAN single point, 5 runs (spin-polarised, light settings): from 12 s (10 atoms, 240 k-points) to 32 s (20 atoms, 150 k-points) on 16 vCPUs (AMD EPYC), summing to 1.9 min.", "r²SCAN relaxation (10 atoms, 240 k-points, 6 steps): 15 s on 16 vCPUs (AMD EPYC).", "r²SCAN single point with band energies (10 atoms, 300 k-points, bands at 244 k-points): 15 s on 16 vCPUs (AMD EPYC).", "Together these used 52 vCPU-minutes."]}}